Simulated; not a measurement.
{"formula": "RhTe6I3", "space_group": "R-3c", "property": "spin–orbit splittings at the band edges", "method": {"name": "r²SCAN with spin–orbit coupling", "program": "dft", "known_error": "In our tests on 11 semiconductors with no atom heavier than tellurium, r²SCAN's split-off energies were typically 5% under the measured ones (in Carrier and Wei, arXiv:cond-mat/0403409), while its gaps are usually too narrow, and its spin splittings have had only one test against measurement (Sakano et al., arXiv:1205.3005)."}, "notes": ["The bands, and so the gap, were made self-consistent with spin–orbit coupling, with no atom moved.", "The crystal has an inversion, which with time reversal keeps every level twofold, so no band's spins are split.", "Coordinates of k are in the reciprocal axes of the conventional cell.", "The remaining notes are on the crystal's structure and ground state.", "Without spin–orbit coupling, a narrow gap in r²SCAN+rVV10 of a compound of Sb, Te, Hg or Tl can be too wide as well as too narrow.", "With spin–orbit coupling a gap in r²SCAN+rVV10 is usually too narrow, so it needn't be nearer the real one than the gap without."], "caution": "The crystal's structure or ground state is in some doubt; see the notes after the results.", "values": {"r²SCAN_gap_without_the_coupling_eV": 1.13, "r²SCAN_gap_with_the_coupling_eV": 1.02, "valence_top_at": "near k = (0, 1, 0.19)", "conduction_bottom_at": "zone-boundary point k = (0.5, 0.5, 0)", "valence_spin_splitting_meV": 0, "valence_spin_splitting_coefficient_α_eV_Å": 0, "conduction_spin_splitting_meV": 0, "conduction_spin_splitting_coefficient_α_eV_Å": 0}, "structure": {"cell": {"a": 15.436, "c": 9.989}, "sites": [["Rh", "6a", 0, 0, 0.25], ["Te", "36f", 0.0679, 0.1635, 0.095], ["I", "18e", 0.7319, 0, 0.25]], "relaxed_in": "r²SCAN+rVV10", "starting_structure": "a calculated one from the Materials Project"}, "ground_state": {"method": "r²SCAN+rVV10", "program": "dft", "energy_above_hull_meV_per_atom": 0, "magnetic_order": "none"}, "notes_on_the_results": {"notes": ["Without the coupling, neither edge is a threefold level that lies clear of the other bands, so no split-off energy is given.", "The remaining notes are on the crystal's structure and ground state.", "The ground state's band edges weren't searched for again with spin–orbit coupling, so its gap with that may be too wide."]}, "run_times": {"this_property": ["r²SCAN single point, 2 runs (20 atoms): 26 s (3×3×3 k-mesh) and 47 s (4×4×4 k-mesh) on 4 vCPUs (AMD EPYC).", "r²SCAN single point with band energies, 2 runs (20 atoms, 3×3×3 k-mesh): 15 s (bands at 25 k-points) and 18 s (bands at 37 k-points) on 16 vCPUs (AMD EPYC).", "r²SCAN+SOC single point with band energies (20 atoms, 3×3×3 k-mesh, with a search for the band edges over many further k-points): 37 s on 16 vCPUs (AMD EPYC).", "Together these used 24 vCPU-minutes."]}}